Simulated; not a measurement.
{"formula": "Ag2CrBr6", "space_group": "P-1", "property": "electric field gradients and quadrupole couplings", "method": {"name": "r²SCAN+U+rVV10 (U = 1 eV on Cr)", "program": "dft", "known_error": "In our tests on 74 crystals, none a known magnet or with a U, 83 quadrupole couplings lay typically 10% from the measured ones, but small ones can be far off, and in four salts with nearly degenerate d orbitals Fe's Mössbauer splittings were mostly 1.6 to 3 times too large."}, "notes": ["The gradients are for atoms at rest. Vzz is the tensor's principal value of largest size. A coupling is the size of eQVzz/h, for the isotope's tabulated quadrupole moment Q (Stone, IAEA, INDC(NDS)-0833, 2021). A site's number counts its element's sites in the structure's order.", "The gradients are those of the magnetic state, whose order, uneven filling of the orbitals or slight distortion can give a site a gradient or an asymmetry that the structure's symmetry forbids. Where it makes a site's atoms differ, the largest is given. An NQR line leaves out the hyperfine field of that order, which would split it.", "The remaining notes are on the crystal's structure and ground state.", "r²SCAN+U+rVV10 can choose the wrong magnetic order, or give one to a crystal that really has none."], "caution": "Some of these results are doubtful; see the notes after them.", "values": {"sites": {"Ag": {"Vzz_1e21_V_per_m2": -2.7, "asymmetry": 0.48}, "Cr": {"Vzz_1e21_V_per_m2": 1.42, "asymmetry": 0.12, "isotope": "53Cr", "quadrupole_coupling_size_MHz": 5.15, "highest_NQR_line_MHz": 2.58}, "Br1": {"Vzz_1e21_V_per_m2": -18.2, "asymmetry": 0.52, "Vzz_axis": "at 87° to its shortest bond (to Cr)", "isotope": "79Br", "quadrupole_coupling_size_MHz": 136, "highest_NQR_line_MHz": 70.8}, "Br2": {"Vzz_1e21_V_per_m2": -19.2, "asymmetry": 0.53, "Vzz_axis": "at 87° to its shortest bond (to Cr)", "isotope": "79Br", "quadrupole_coupling_size_MHz": 143, "highest_NQR_line_MHz": 74.8}, "Br3": {"Vzz_1e21_V_per_m2": 12.9, "asymmetry": 0.37, "Vzz_axis": "at 15° to its shortest bond (to Cr)", "isotope": "79Br", "quadrupole_coupling_size_MHz": 96.3, "highest_NQR_line_MHz": 49.2}}}, "structure": {"cell": {"a": 6.653, "b": 6.671, "c": 7.146, "alpha": 117.37, "beta": 90.73, "gamma": 117.46}, "sites": [["Ag", "2i", 0.3261, 0.6644, 0.9937], ["Cr", "1a", 0, 0, 0], ["Br", "2i", 0.1004, 0.8767, 0.2549], ["Br", "2i", 0.2157, 0.828, 0.7489], ["Br", "2i", 0.3753, 0.4567, 0.2309]], "relaxed_in": "r²SCAN+U+rVV10 (U = 1 eV on Cr)", "starting_structure": "a calculated one, made by putting other elements into a structure from the Materials Project or the Crystallography Open Database and relaxing it with the learned potential PET-OMat"}, "ground_state": {"method": "r²SCAN+U+rVV10", "program": "dft", "energy_above_hull_meV_per_atom": 25, "magnetic_order": "ferromagnetic", "kind_of_order_is_decided_in_this_method": false}, "notes_on_the_results": {"notes": ["By Löwdin's projections, Br1's p orbital along the axis of Vzz holds 1.91 electrons, and the two across it 1.74 each on average; Br2's p orbital along the axis of Vzz holds 1.91 electrons, and the two across it 1.74 each on average; Br3's p orbital along the axis of Vzz holds 1.71 electrons, and the two across it 1.83 each on average. These counts move charge from anions to cations, so they compare only between sites with like neighbours, and to about 0.03 electron. In our tests an imbalance of under 0.2 electron followed the gradient poorly.", "At Ag and Cr, a coarser mesh of k-points may change the gradient by up to a quarter, or by 0.04 × 10²¹ V/m² where it is small.", "The remaining notes are on the crystal's structure and ground state.", "The crystal's relaxation began in space group R-3 with 9 atoms in the primitive cell, and didn't keep that symmetry.", "The magnetic order is undecided, since the lowest states are too close to rank with confidence.", "The electrons with a U may settle in several states, and this is the lowest that a search found in this cell.", "The crystal comes out as a metal with its U, which suits insulators: a U favours moments, and an order of charges or orbitals that would open a gap can be missed."]}, "run_times": {"this_property": ["r²SCAN+U+rVV10 single point with electric field gradients, 2 runs (18 atoms, spin-polarised): 2.5 min (210 k-points) and 4.7 min (432 k-points) on 16 vCPUs (Intel Xeon).", "r²SCAN+U+rVV10 single point (18 atoms, 256 k-points, spin-polarised): 4.0 min on 16 vCPUs (Intel Xeon).", "Together these used 3.0 vCPU-hours."]}}